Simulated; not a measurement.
{"formula": "Co2MnGe", "space_group": "Fm-3m", "property": "relaxed structure and ground state", "method": {"name": "optB86b-vdW", "program": "VASP 6.6.1", "in_general": "The crystal is relaxed with density functional theory in VASP, a plane-wave PAW code, using optB86b-vdW, a nonlocal van der Waals functional, with spin. DFT starts from a learned potential's guess (PET-MAD or PET-OMat) where that lies near the starting structure, and from the starting structure too where the guess goes far. A few collinear magnetic orders are tried wherever a moment survives, and the relaxation keeps the starting symmetry unless such an order lowers it. All this is at 0 K, for perfectly ordered crystals, without zero-point energy, spin–orbit coupling or a Hubbard U. VASP gives the energies, forces and stresses, and our own optimiser moves the atoms and the cell, with the stress corrected for the finite cutoff.", "caveats": ["This functional's exchange is a GGA's, which makes a magnetic insulator's gap far too narrow, or closes it. In our test rev-vdW-DF2 gave NiCl₂ 1.0 eV, where HSE06 gave 4.2."]}, "notes": ["This functional's exchange is a GGA's, which makes a magnetic insulator's gap far too narrow, or closes it. In our test rev-vdW-DF2 gave NiCl₂ 1.0 eV, where HSE06 gave 4.2."], "structure": {"cell": {"a": 5.689}, "sites": [["Co", "8c", 0.25, 0.25, 0.25], ["Mn", "4a", 0, 0, 0], ["Ge", "4b", 0.5, 0.5, 0.5]], "relaxed_in": "optB86b-vdW", "starting_structure": "a calculated one from the Materials Project", "before_relaxation": {"space_group": "Fm-3m", "cell": {"a": 5.686}, "sites": [["Co", "8c", 0.25, 0.25, 0.25], ["Mn", "4a", 0, 0, 0], ["Ge", "4b", 0.5, 0.5, 0.5]]}}, "values": {"volume_Å3_per_atom": 11.51, "density_g_per_cm3": 8.85, "formation_energy_eV_per_atom": -0.246, "band_gap_eV": 0.0, "magnetic_order": "ferromagnetic", "net_spin_moment_μB_per_formula_unit": 5.0, "largest_atomic_spin_moment_μB": 2.96}, "notes_on_the_results": {"notes": ["Relaxed Co₂MnGe: space group Fm-3m, 4 atoms in the primitive cell, 11.51 Å³ per atom, 8.85 g/cm³", "Neighbours: Co has 4 Mn at 2.46 Å, 4 Ge at 2.46 Å and 6 Co at 2.84 Å. Mn has 8 Co at 2.46 Å and 6 Ge at 2.84 Å. Ge has 8 Co at 2.46 Å and 6 Mn at 2.84 Å.", "Formation energy: −0.246 eV per atom, from ferromagnetic hcp Co (space group P6_3/mmc), antiferromagnetic γ-Mn (space group I4/mmm, not its usual form) and Ge (space group Fd-3m).", "Magnetism: ferromagnetic, with a net moment of 5.00 μB per formula unit (μ₀M = 1.266 T). The moments within atomic spheres, whose radii are about 0.4 of each atom's shortest bond and so grow with it, are Co 1.03, Mn 2.96, Ge −0.03 μB.", "This is the lowest state found from nine collinear starts. On the structure relaxed from parallel spins, rougher runs with fewer k-points give the states these energies in meV per Co or Mn atom, by the share of Mn–Mn pairs that are opposed: parallel, 0; half at 4.02 Å and 2/3 at 5.69 Å, +105; half at 4.02 Å and all at 5.69 Å, +128; 2/3 at 4.02 Å and none at 5.69 Å, +130. With each relaxed and with the full k-points, the best other state of this shape lies 128 meV per Co or Mn atom higher. One opposed order ends in a cell of another shape, which differs from this one by a strain of up to 15%, and lies 80 meV per Co or Mn atom above this state. That isn't a coupling of the spins, and isn't counted as one. An order that turns over less often, as with two layers up and two down, or unevenly, as with one spin in four, lies closer to parallel spins, at +105 meV per Co or Mn atom in the rougher runs, but isn't counted as the best other state. The list leaves out further states, from +142 up.", "Band gap (optB86b-vdW): none, so it is a metal. The density of states at the Fermi level, averaged over about 0.1 eV, is 0.31 per eV per atom. Its spin polarisation is 99%, in favour of the majority spin. It is a half-metal: the minority spin has a gap of 0.50 eV, with the Fermi level 0.06 eV above the gap's lower edge."]}, "run_times": {"this_calculation": ["VASP, optB86b-vdW single point, 11 runs: from 19 s (4 atoms, 5×5×5 k-mesh, spin-polarised, light settings) to 4.8 min (8 atoms, 500 k-points, spin-polarised) on 16 vCPUs (AMD EPYC), summing to 20 min.", "VASP, optB86b-vdW single point (16 atoms, 128 k-points, spin-polarised, light settings): 4.2 min on 32 vCPUs (Intel Xeon).", "The learned potential PET-OMat, finite-difference Hessian to precondition DFT's relaxation, 9 runs: from 10 s (4 atoms) to 14 s (8 atoms) on 4 vCPUs (AMD EPYC), summing to 1.8 min.", "VASP, optB86b-vdW relaxation, 9 runs (spin-polarised): from 98 s (4 atoms, 432 k-points, 3 steps) to 18 min (8 atoms, 216 k-points, 11 steps) on 16 vCPUs (AMD EPYC), summing to 94 min.", "VASP, optB86b-vdW single point with band energies (4 atoms, 13×13×13 k-mesh, bands at 107 k-points, spin-polarised): 3.0 min on 16 vCPUs (AMD EPYC).", "Together these used 33 vCPU-hours."]}}